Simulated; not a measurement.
{"formula": "LaInGe", "space_group": "Cmcm", "property": "relaxed structure and formation energy", "method": {"name": "r²SCAN", "program": "dft", "known_error": "On alloys and other crystals with few anions or none in our tests, it missed measured formation enthalpies by 0.05 eV per atom and volumes by 1.5% on average. Its competing phases and elements may have used any of our builds. Put on one zero, their energies agreed within 0.13 meV per atom in nine of ten, but about one magnetic run in fifty ended in another state."}, "notes": ["A learned potential took the relaxation's first steps, and DFT finished it. No distortion of lower symmetry was looked for, except any that an order of spins or orbitals brings, so the crystal may be unstable against one.", "The hull is built from a list of measured and predicted phases of these elements, in the same method. Most of those were relaxed by a learned potential and then loosely by DFT, which in a few left the potential's cell as it was.", "The states at the Fermi level are averaged over about 0.1 eV.", "The formation energy is relative to double hcp La, tetragonal In and diamond Ge."], "values": {"formation_energy_eV_per_atom": -0.74, "energy_above_hull_meV_per_atom": 20, "cohesive_energy_eV_per_atom": 4.14, "band_gap_eV": 0.0, "states_at_fermi_level_per_eV_per_atom": 0.3, "unenhanced_sommerfeld_coefficient_mJ_per_K2_per_mol_of_atoms": 0.7, "density_g_per_cm3": 6.49, "volume_Å3_per_atom": 27.83, "magnetic_order": "none", "dimensions_of_bonding": 3, "is_polar": false, "nearest_neighbours_Å": {"In–Ge": 2.71, "La–Ge": 3.05}, "neighbours": {"La": "4 Ge (2 at 3.05 and 2 at 3.07 Å) and 2 In at 3.37 Å", "In": "2 Ge at 2.71 Å (110° apart), 2 In at 3.32 Å and 2 La at 3.37 Å", "Ge": "2 In at 2.71 Å (110° apart) and 4 La (2 at 3.05 and 2 at 3.07 Å)"}, "lowest_mixture_of_other_formulas": [{"formula": "La3Ge5", "space_group": "Fdd2", "share_of_atoms": 0.381, "formation_energy_eV_per_atom": -0.855, "structure_is_from": "the Materials Project"}, {"formula": "LaIn3", "space_group": "P6_3/mmc", "share_of_atoms": 0.381, "formation_energy_eV_per_atom": -0.598, "structure_is_by_analogy": true}, {"formula": "La2InGe2", "space_group": "P4/mbm", "share_of_atoms": 0.238, "formation_energy_eV_per_atom": -0.868, "structure_is_from": "the Materials Project"}], "energy_above_that_mixture_meV_per_atom": 20}, "structure": {"cell": {"a": 4.433, "b": 12.359, "c": 6.095}, "sites": [["La", "4c", 0, 0.1514, 0.25], ["In", "4c", 0, 0.4465, 0.25], ["Ge", "4c", 0, 0.8209, 0.25]], "relaxed_in": "r²SCAN", "before_relaxation": {"source": "a calculated one from the Alexandria database", "space_group": "Cmcm", "cell": {"a": 4.478, "b": 12.294, "c": 6.082}, "sites": [["La", "4c", 0, 0.15, 0.25], ["In", "4c", 0, 0.4455, 0.25], ["Ge", "4c", 0, 0.8173, 0.25]]}}, "notes_on_the_results": {"notes": ["Another structure of this formula, one built by analogy with a form of LaAlGe, in space group I4_1md, lies 58 meV per atom above the crystal.", "No lower state came from starting with parallel spins.", "Its electrons could fill whole bands, but these overlap the next by at least 0.93 eV."]}, "run_times": {"relaxation_and_ground_state": ["The learned potential PET-MAD, first guess at the structure, which DFT may not use (6 atoms): 12 s on 4 vCPUs (AMD EPYC).", "r²SCAN single point, 5 runs (6 atoms): from 10 s (192 k-points, light settings) to 21 s (560 k-points) on 4 vCPUs (Intel Xeon), summing to 75 s.", "r²SCAN relaxation (6 atoms, 216 k-points, 6 steps): 34 s on 4 vCPUs (Intel Xeon).", "r²SCAN relaxation (6 atoms, 560 k-points, 4 steps): 17 s on 16 vCPUs (Intel Xeon).", "r²SCAN single point with band energies (6 atoms, 320 k-points, bands at 220 k-points): 10 s on 16 vCPUs (Intel Xeon).", "Together these used 15 vCPU-minutes."]}}